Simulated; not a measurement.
{"formula": "ScCu2", "space_group": "I4/mmm", "property": "relaxed structure and ground state", "method": {"name": "r²SCAN", "program": "ABINIT 10.8.3", "in_general": "The crystal is relaxed with density functional theory in ABINIT, a plane-wave PAW code, using r²SCAN, a meta-GGA functional, with spin. DFT starts from a learned potential's guess (PET-MAD or PET-OMat) where that lies near the starting structure, and from the starting structure too where the guess goes far. A few collinear magnetic orders are tried wherever a moment survives, and the relaxation keeps the starting symmetry unless such an order lowers it. All this is at 0 K, for perfectly ordered crystals, without zero-point energy, spin–orbit coupling, a Hubbard U or long-range dispersion forces. ABINIT's PAW files are the JTH set, which was made with PBE."}, "values": {"volume_Å3_per_atom": 14.87, "density_g_per_cm3": 6.4, "formation_energy_eV_per_atom": -0.249, "band_gap_eV": 0.0, "magnetic_order": "none"}, "structure": {"cell": {"a": 3.272, "c": 8.335}, "sites": [["Sc", "2a", 0, 0, 0], ["Cu", "4e", 0, 0, 0.3254]], "relaxed_in": "r²SCAN", "starting_structure": "a calculated one from the Materials Project", "before_relaxation": {"space_group": "I4/mmm", "cell": {"a": 3.276, "c": 8.326}, "sites": [["Sc", "2a", 0, 0, 0], ["Cu", "4e", 0, 0, 0.3262]]}}, "notes_on_the_results": {"notes": ["Relaxed ScCu₂: space group I4/mmm, 3 atoms in the primitive cell, 14.87 Å³ per atom, 6.40 g/cm³", "Neighbours: Sc has 10 Cu (2 at 2.71 and 8 at 2.73 Å) and 4 Sc at 3.27 Å. Cu has 5 Cu (4 at 2.63 and 1 at 2.91 Å) and 5 Sc (1 at 2.71 and 4 at 2.73 Å).", "Formation energy: −0.249 eV per atom, from hcp Sc (space group P6_3/mmc, ferromagnetic in r²SCAN, unlike the real metal; the moments lower it by about 40 meV per atom) and fcc Cu (space group Fm-3m).", "Magnetism: no moments. No lower state came from starting with parallel spins.", "Band gap (r²SCAN): none, so it is a metal. The density of states at the Fermi level, averaged over about 0.1 eV, is 0.36 per eV per atom."]}, "run_times": {"this_calculation": ["ABINIT, r²SCAN single point, 3 runs (3 atoms, light settings): from 66 s (512 k-points) to 3.1 min (512 k-points, spin-polarised) on 16 vCPUs, summing to 5.9 min.", "The learned potential PET-OMat, finite-difference Hessian to precondition DFT's relaxation, 2 runs (3 atoms): 8 to 13 s each on 4 vCPUs.", "ABINIT, r²SCAN relaxation, 2 runs (3 atoms, 2 steps): 2.0 min (512 k-points) and 5.3 min (3,087 k-points) on 16 vCPUs.", "ABINIT, r²SCAN single point with band energies (3 atoms, 972 k-points, bands at 210 k-points): 3.6 min on 16 vCPUs (Intel Xeon).", "Together these used 4.5 vCPU-hours."]}}